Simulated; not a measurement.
{"formula": "NaAgPdF6", "space_group": "P-31c", "property": "refractive index and optical absorption", "method": {"name": "r²SCAN by independent particles, moved to HSE06's gap, without excitons, local fields, phonons or spin–orbit coupling", "program": "dft", "known_error": "In our tests on 54 crystals with direct gaps over 1.2 eV, it missed the refractive index measured below the gap by 3% on average, while Abbe numbers were about a quarter too high, and absorption near the edge was often only half the measured."}, "notes": ["The onsets share the error of HSE06's gap. We have no test on such crystals, and in our tests on nine compounds of Pd, Pt or Ir without moments, none an oxide, fluoride or chloride, HSE06 missed the measured gap by 0.3 eV on average, either way.", "Coordinates of k are in the reciprocal axes of the conventional cell.", "The remaining notes are on the crystal's structure and ground state.", "r²SCAN puts Cu's and Ag's filled d levels too high, so such a compound's gap is typically 1 to 2 eV too narrow, and can close."], "values": {"refractive_index_at_long_wavelengths": 2.11, "electronic_permittivity": 4.46, "refractive_index_at_589_nm": 2.78, "refractive_index_at_589_nm_by_polarisation": {"across c": 2.73, "along c": 2.88}, "birefringence_at_long_wavelengths": 0.019, "birefringence_at_589_nm": 0.153, "abbe_number": null, "onset_of_direct_absorption_at_1_per_μm_eV": 2.33, "onset_above_band_gap_eV": 0.08, "onset_of_direct_absorption_at_10_per_μm_eV": 2.41, "direct_absorption_at_589_nm_per_μm": 0, "efficiency_of_an_ideal_solar_cell_0.5_μm_thick_by_direct_absorption_percent": 15.7}, "structure": {"cell": {"a": 5.595, "c": 9.365}, "sites": [["Na", "2c", "1/3", "2/3", 0.25], ["Ag", "2b", 0, 0, 0], ["Pd", "2d", "2/3", "1/3", 0.25], ["F", "12i", 0.0466, 0.3787, 0.6343]], "relaxed_in": "r²SCAN", "starting_structure": "a calculated one from the Alexandria database"}, "ground_state": {"method": "r²SCAN", "program": "dft", "energy_above_hull_meV_per_atom": 6, "magnetic_order": "none"}, "notes_on_the_results": {"notes": ["Every transition is moved up by 1.05 eV, which makes the least direct gap 2.25 eV, as in HSE06. That is also its band gap, to within 0.02 eV.", "The transition across r²SCAN's least direct gap, at a point near k = (0.66, −0.33, 0.33), is forbidden or nearly so: its Kane energy 2|p|²/m is under 0.01 eV. No transition at that point up to 3.0 eV higher has a mean Kane energy of 1 eV.", "The polarisations' onsets lie close together: their spread, from where one reaches 1 per μm to where all do, is 0.01 eV.", "Up to 9 eV, the mean ε₂, smoothed by 0.1 eV, has peaks of 15 at 2.6 eV, 2.9 at 3.5 eV, 2.3 at 6.2 eV and 7.3 at 7.2 eV.", "The mean index rises by 1.2892 from 656 to 486 nm, for an Abbe number of 1.4, which doesn't count, since the crystal absorbs at or near those wavelengths.", "Sunlight (AM1.5G) offers 9.9 mA/cm² above the band gap of 2.24 eV, of which a film 500 nm thick on a mirror, with no reflection at its front, absorbs 8.8. With only the radiative loss of a perfect absorber with that gap, a film's efficiency would be 15.7%."]}, "run_times": {"this_property": ["HSE06 single point with band energies (18 atoms, 75 k-points, bands at 6 k-points): 67 s on 16 vCPUs (Intel Xeon).", "r²SCAN single point with independent-particle optics (18 atoms, 75 k-points, 153 bands, k·p interpolation between the k-points): 60 s on 4 vCPUs (Intel Xeon).", "r²SCAN single point with independent-particle optics (18 atoms, 75 k-points, 1 k-point for the optics, 34 empty bands): 23 s on 4 vCPUs (Intel Xeon).", "Together these used 23 vCPU-minutes."]}}